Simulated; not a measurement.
{"property": "segregation of a dopant, solute or vacancy to a planar fault", "host": "Pt", "host_structure": "fcc", "fault": "coherent twin boundary on (1 1 1)", "guest": "Mn on a site of Pt", "series": ["Guests on sites of Pt at the coherent twin boundary on (1 1 1) in fcc Pt"], "definition": "A segregation energy is that of the cell with the guest at a site, less that with it at the reference, 9.1 Å from the fault's middle. A negative one means that the fault binds the guest.", "method": "r²SCAN, with plane waves and PAW, in a fixed periodic cell of 192 sites, in which the faults lie 18 Å apart and the guest 9.7 Å from its images. The learned potential PET-MAD, which knows no charge, relaxed 15 starts, with the guest or its neighbours pushed off each site. r²SCAN relaxed every atom, from each ideal site, keeping each start's symmetry. The plane waves faded out smoothly about a cutoff of 570 eV, with Gaussian smearing of 0.2 eV, and energies are taken to zero width. It was relaxed on 4×4×1 k-points, and its energy is on 7×7×2. The DFT code's search for lower electronic states ran on each final structure, on the coarser mesh, and included magnetic ones. PBEsol and RPBE repeated the main sites as single points on r²SCAN's structures, at 360 and 360 eV. The structures were scaled by 0.994 for PBEsol and 1.013 for RPBE, which brings the pure host to that functional's own volume. There is no spin–orbit coupling, and no vibration or temperature. Neighbours are listed out to 3.40 Å, or to 1.22 times the nearest one's distance if that is more.", "known_errors": "No segregation energy has been checked directly. The changes that they imply in an intrinsic fault's energy missed their check against four measured alloys of Cu and Ag, with 5 to 10% of solute: all fell, as measured, but the median error was 75% (8 mJ/m²), and the three of Cu fell too far. Wider or longer cells, or denser k-meshes, moved the energies of ten substitutional solutes in nonmagnetic elemental metals by 0.005 eV (5%) on average, and at most by 0.02. Larger cells weren't tried in compounds. A search with three times the starts and no symmetry changed one of 13 cases drawn at random, none of them an interstitial, by over 0.01 eV. That was Ni in TiN, by 0.06, which can leave its site in several directions. A metal's expansion is an estimate, corrected by the finer mesh's stress and a guessed stiffness, and can differ by 0.05 Å from its relaxed structure's.", "segregation_energy_on_the_site_nearest_the_fault's_middle_eV": {"r2SCAN": 0.036, "PBEsol": 0.023, "RPBE": 0.021}, "agreement": "The methods agree on the sign. They span 0.015, or 56% of their mean size.", "lowest_site_near_the_fault": {"height_ang": -2.3, "segregation_energy_eV": {"r2SCAN": -0.025, "PBEsol": -0.019, "RPBE": -0.023}}, "sites": [{"height_ang": 0.0, "segregation_energy_eV": {"r2SCAN": 0.036, "PBEsol": 0.023, "RPBE": 0.021}, "r2SCAN": {"without_the_guest": {"stacking": "hexagonal", "neighbours_ang": "6 Pt at 2.787, 6 Pt at 2.808", "bader_charge_e": -0.01}, "neighbours_ang": "12 Pt at 2.762", "move_off_the_site_ang": 0.0, "bader_charge_e": 1.12, "moment_muB": 4.02, "segregation_on_the_coarser_mesh_eV": 0.037}}, {"height_ang": -2.3, "segregation_energy_eV": {"r2SCAN": -0.025, "PBEsol": -0.019, "RPBE": -0.023}, "r2SCAN": {"without_the_guest": {"stacking": "cubic", "neighbours_ang": "9 Pt at 2.786, 3 Pt at 2.808", "bader_charge_e": 0.0}, "neighbours_ang": "9 Pt at 2.760, 3 Pt at 2.767", "move_off_the_site_ang": 0.04, "bader_charge_e": 1.13, "moment_muB": 4.03, "segregation_on_the_coarser_mesh_eV": -0.023}}, {"height_ang": -4.57, "segregation_energy_eV": {"r2SCAN": -0.023}, "r2SCAN": {"without_the_guest": {"stacking": "cubic", "neighbours_ang": "12 Pt at 2.786", "bader_charge_e": 0.0}, "neighbours_ang": "3 Pt at 2.746, 3 Pt at 2.752, 6 Pt at 2.759", "move_off_the_site_ang": 0.0, "bader_charge_e": 1.13, "moment_muB": 4.01, "segregation_on_the_coarser_mesh_eV": -0.029}}, {"height_ang": -6.85, "segregation_energy_eV": {"r2SCAN": -0.004}, "r2SCAN": {"without_the_guest": {"stacking": "cubic", "neighbours_ang": "12 Pt at 2.787", "bader_charge_e": 0.0}, "neighbours_ang": "6 Pt at 2.750, 6 Pt at 2.759", "move_off_the_site_ang": 0.0, "bader_charge_e": 1.13, "moment_muB": 4.01, "segregation_on_the_coarser_mesh_eV": -0.004}}, {"height_ang": -9.12, "role": "the reference", "stands_at_eV": 0.0, "r2SCAN": {"without_the_guest": {"stacking": "cubic", "neighbours_ang": "12 Pt at 2.787", "bader_charge_e": 0.0}, "neighbours_ang": "6 Pt at 2.751, 6 Pt at 2.759", "move_off_the_site_ang": 0.0, "bader_charge_e": 1.13, "moment_muB": 4.01}}], "change_in_the_fault's_energy_for_each_percent_of_those_sites_mJ_per_m2": {"about": "It's an estimate for dilute guests spread at random, with no segregation. One part sums the energies on the 5 atomic planes of Pt nearest the fault, and is uncertain by about 0.6, from the reference alone. The other is from the fault's own stress, as each per cent changes the lattice by −0.025%, taken as alike along all axes.", "r2SCAN": -1.9, "its_parts": {"from_the_sites": -1.4, "from_the_lattice": -0.5}}, "relaxation_volume_at_the_reference_from_the_cell's_pressure_r2SCAN_ang3": -1.1, "clean_fault_r2SCAN": {"energy_mJ_per_m2": 163, "expansion_along_the_normal_ang": 0.04, "volume_for_each_site_ang3": 15.34}, "perfect_crystal_r2SCAN": {"space_group": "Fm-3m (225)", "unstrained_cell_to_which_the_indices_refer": {"a_ang": 3.942, "b_ang": 3.942, "c_ang": 3.942, "alpha": 90.0, "beta": 90.0, "gamma": 90.0}, "bulk_modulus_at_fixed_shape_and_sites_GPa": 271}, "structures_r2SCAN": {"about": "The atoms are those nearest the guest, in Å from it, with z along the fault's normal.", "cell_ang": [[8.361, -4.827, 0.0], [0.0, 9.655, 0.0], [0.0, 0.0, 36.49]], "at_a_height_of_0.0_ang": ["Mn 0.000 0.000 0.000", "Pt 1.374 2.395 0.000", "Pt 2.761 -0.007 0.000", "Pt -1.387 -2.388 0.000", "Pt 1.387 -2.388 0.000", "Pt -2.761 -0.007 0.000", "Pt -1.374 2.395 0.000", "Pt -1.379 0.796 -2.259", "Pt -1.379 0.796 2.259", "Pt 0.000 -1.592 -2.259", "Pt 0.000 -1.592 2.259", "Pt 1.379 0.796 -2.259", "Pt 1.379 0.796 2.259", "Pt -2.802 -1.618 -2.294", "Pt -2.802 -1.618 2.294", "Pt 2.802 -1.618 -2.294", "Pt 2.802 -1.618 2.294", "Pt 0.000 3.235 -2.294", "Pt 0.000 3.235 2.294", "Pt 4.170 2.408 0.000", "Pt 0.000 -4.816 0.000", "Pt -4.170 2.408 0.000", "Pt -1.392 -0.804 -4.542", "Pt -1.392 -0.804 4.542", "Pt 0.000 1.608 -4.542", "Pt 0.000 1.608 4.542", "Pt 1.392 -0.804 -4.542", "Pt 1.392 -0.804 4.542", "Pt 4.168 0.794 -2.297", "Pt 4.168 0.794 2.297"], "at_the_reference": ["Mn 0.000 0.000 0.000", "Pt 1.378 0.796 -2.245", "Pt -1.378 -0.796 2.245", "Pt 1.378 -0.796 2.245", "Pt 0.000 -1.591 -2.245", "Pt 0.000 1.591 2.245", "Pt -1.378 0.796 -2.245", "Pt 1.379 2.389 0.000", "Pt 2.759 0.000 0.000", "Pt -1.379 -2.389 0.000", "Pt 1.379 -2.389 0.000", "Pt -2.759 0.000 0.000", "Pt -1.379 2.389 0.000", "Pt 2.800 1.617 2.271", "Pt -2.800 -1.617 -2.271", "Pt 0.000 -3.234 2.271", "Pt 2.800 -1.617 -2.271", "Pt -2.800 1.617 2.271", "Pt 0.000 3.234 -2.271", "Pt 1.393 0.804 4.527", "Pt -1.393 -0.804 -4.527", "Pt 0.000 -1.608 4.527", "Pt 1.393 -0.804 -4.527", "Pt -1.393 0.804 4.527", "Pt 0.000 1.608 -4.527", "Pt -4.167 -0.793 2.269", "Pt 2.770 3.212 -2.269", "Pt -2.770 -3.212 2.269", "Pt 4.167 0.793 -2.269", "Pt -1.396 -4.005 -2.269"]}, "run_times": ["r²SCAN relaxation of the perfect crystal, in the DFT code (1 atoms): 16 s on 8 vCPUs (AMD EPYC).", "r²SCAN relaxation of a fault, with single points of it and of the perfect crystal, in the DFT code, in which at least one calculation stopped for want of memory (16 atoms): 1,510 s on 16 vCPUs (Intel Xeon).", "a search of a guest's sites and forms on the learned potential PET-MAD (192 atoms): 66 s on 16 vCPUs (AMD EPYC).", "r²SCAN runs of the wide cell without a guest, in the DFT code (192 atoms): 186 s on 16 vCPUs (Intel Xeon 6975P-C).", "r²SCAN runs of the wide cell without a guest, in the DFT code (192 atoms): 38 s on one H100.", "r²SCAN relaxation and single point of a guest at one site, in the DFT code, 4 runs (192 atoms): 95 to 113 s each on one H100.", "r²SCAN relaxation and single point of a guest at one site, in the DFT code (192 atoms): 3,352 s on 16 vCPUs (Intel Xeon 6975P-C).", "PBEsol search for the perfect crystal's volume, in the DFT code (1 atoms): 5 s on 8 vCPUs (AMD EPYC).", "PBEsol single points on r²SCAN's structures, in the DFT code, 3 runs (192 atoms): 1,418 to 3,087 s each on 16 vCPUs (AMD EPYC 9755, Intel Xeon).", "RPBE search for the perfect crystal's volume, in the DFT code (1 atoms): 5 s on 8 vCPUs (AMD EPYC).", "RPBE single points on r²SCAN's structures, in the DFT code, 2 runs (192 atoms): 1,023 to 2,217 s each on 16 vCPUs (AMD EPYC 9755, Intel Xeon).", "RPBE single points on r²SCAN's structures, in the DFT code (192 atoms): 38 s on one H100."]}